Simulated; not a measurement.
{"series": "H at the O vacancy of amorphous Al₂O₃ in a stack of amorphous ZrO₂ on amorphous Al₂O₃, by its depth at interface 1, amorphous ZrO₂ under amorphous Al₂O₃", "what_changes": "its depth, and with it the local bonds and strain, which differ from site to site", "about": "These values are gathered from the members' own records, and the series may have further members that aren't given here. A pair of members is compared in the methods that have both. The methods disagree on it if two put it in opposite orders, each by more than any stated margin, and it's otherwise too close to tell if one is within that margin. Signs are counted likewise. A percentage is null where the mean size is within the margin. Agreement between methods doesn't show that they're right.", "quantities": [{"quantity": "the binding energy against the free atoms or radicals, in eV, with the Fermi level at mid-gap in amorphous ZrO₂", "methods_and_checks": ["Plane-wave PAW DFT, with waves that fade out about a cutoff of 510 eV and end at 561, the one k-point (¼, ¼, ¼) and 0.01 eV of Gaussian smearing. The meta-GGA r²SCAN and the screened hybrid HSE06 each relaxed all the atoms, at a fixed lattice. The learned potential PET-MAD proposed the forms. Each defect is in its lowest held charge, and a group such as OH is whole unless a note says otherwise. A layer's band edges are calculated apart, in the same functional on a k-mesh, and lined up by the potential at its inner atoms. They are the bulk material's, and lack a thin layer's confinement, though a monolayer's are those of the lone sheet. A crystal's have r²SCAN's shift from spin–orbit coupling, which nothing else has, and a glass's lie in the tails of its bands. Against 10 measured activation energies of H₂'s reaction with dangling bonds and of the H's loss, with zero-point terms, HSE06 was 0.35 eV off on average (16% of their size). That missed our marks, but beat predicting no change between like cases. The others' mean misses were: HISS 0.36 eV (17%), r²SCAN 0.39 eV (18%). At the Si and Ge of a channel, its barriers counted from H₂ in the gas were on average 0.33 eV too low (21%), and its energies to free an H atom 0.48 eV too high (18%). Some of the measured barriers count from H₂ dissolved in the oxide, which could move that first error by 0.1 eV (6%) either way. Those are all in Si, SiGe, SiC or SiO₂, and no other material's, passivant's or step's energy was checked. r²SCAN's anharmonic X–H stretches were on average 2.6% from 12 measured ones, some of them on free surfaces. That failed our check, as it did no better between like cases than predicting no change. Against 10 measured levels of dangling bonds at Si and SiC under SiO₂, HSE06 was 0.58 eV off on average (28% of the gap). That failed our check, as it did no better between like cases than predicting no change. On Si its +1/0 levels were on average 0.31 eV too low (28%), and its 0/−1 levels 0.13 eV too high (12%). On SiC those of a C adatom over a second-layer C, which may not be the measured centre, were 2.01 eV too high (62%). Against 46 measured levels of main-group defects in bulk crystals, placed in the middle of such stacks' channels, HSE06 gave a value for 43, and was 0.13 eV off on average (7% of the gap). That missed our marks, but beat predicting no change between like cases. Against 24 measured levels of transition metals placed likewise, HSE06 was 0.18 eV off on average (13% of the gap). That passed our check. Against 9 measured levels in insulators, which are less surely assigned, HSE06 gave a value for 7, and was 0.54 eV off on average (8% of the insulator's calculated gap), mostly too low. That missed our marks, but beat predicting no change between like cases. Against 36 measured valence offsets at insulators, HSE06 was 0.73 eV off on average (36% of their size), mostly too low. That missed our marks, but beat predicting no change between like cases. HSE06's isotropic hyperfine couplings were a median of 22% from 9 measured ones. That missed our marks, but beat predicting no change between like cases."], "members": [{"member": "at a depth of 0.1 Å (O247, which was bonded to two Al and one Zr)", "note": "At mid-gap HSE06 has the charge +2 when bare, and +3 with the passivant. Bare: In HSE06's charge +2 the atoms that have moved or rebonded reach nearly or right across the cell, so that form may need its own periodic images. In HSE06's charge +3 the passivant has left the vacancy's neighbours, and bonds only to O232. That charge's energies and levels are those of the open vacancy with the passivant beside it. Bare: In HSE06 these atoms have left their sites in the clean stack, by up to 2.5 Å: in charge +2, Al134. The energies and levels of such a charge include that rearrangement. Bare: In charge −2 the atoms ended in different forms in HSE06 and r²SCAN, so part of their difference is one of structure. With the passivant: In HSE06 these atoms have left their sites in the clean stack, by up to 2.4 Å: in charge +3, Al134; in charge −1, H251. The energies and levels of such a charge include that rearrangement. With the passivant: In HSE06's charge +3 the stack has rebonded well beyond the defect, and an atom over 5 Å away has moved by over 1 Å. Its energy and levels include that rearrangement.", "HSE06": 3.09, "HISS": 3.28, "r²SCAN": 2.88}, {"member": "at a depth of 0.9 Å (O201, which was bonded to two Al and one Zr)", "note": "At mid-gap HSE06 has the charge +2 when bare, and +3 with the passivant. Bare: In HSE06's charge +2 the atoms that have moved or rebonded reach nearly or right across the cell, so that form may need its own periodic images. In HSE06's charge +3 the passivant has left the vacancy's neighbours, and bonds only to O243. That charge's energies and levels are those of the open vacancy with the passivant beside it. Bare: In HSE06 these atoms have left their sites in the clean stack, by up to 1.7 Å: in charge +2, +1 and 0, O208. The energies and levels of such a charge include that rearrangement. Bare: In HSE06's charge +2, +1 and 0 the stack has rebonded well beyond the defect, and an atom over 5 Å away has moved by over 1 Å. Its energy and levels include that rearrangement. With the passivant: In r²SCAN charge +3 lies 1.28 eV lower, by its relaxation alone, once the defect has moved to a site nearby, which isn't counted here. With the passivant: In r²SCAN charge +1 lies 0.20 eV lower, by its relaxation alone, once the defect has moved to a site nearby, which isn't counted here. With the passivant: In HSE06 these atoms have left their sites in the clean stack, by up to 1.7 Å: in charge +3, Al158 and O208. The energies and levels of such a charge include that rearrangement. With the passivant: In HSE06's charge +3 the stack has rebonded well beyond the defect, and an atom over 5 Å away has moved by over 1 Å. Its energy and levels include that rearrangement.", "HSE06": 2.45, "HISS": 2.58}, {"member": "at a depth of 1.9 Å (O228, which was bonded to three Al)", "note": "At mid-gap HSE06 has the charge +2 when bare, and +3 with the passivant. Bare: In HSE06's charge +2 and 0 the atoms that have moved or rebonded reach nearly or right across the cell, so that form may need its own periodic images. In HSE06's charge +3 the passivant has left the vacancy's neighbours, and bonds only to O116. The vacancy has itself moved or spread, so that charge's energies and levels include a rearrangement, which the bare defect's may lack. In HSE06's charge +2 the passivant has left the vacancy's neighbours, and bonds only to O116. That charge's energies and levels are those of the open vacancy with the passivant beside it. Bare: In HSE06 these atoms have left their sites in the clean stack, by up to 1.6 Å: in charge +1 and 0, Al131. The energies and levels of such a charge include that rearrangement. Bare: In charge +2 and 0 the atoms ended in different forms in HSE06 and r²SCAN, so part of their difference is one of structure. With the passivant: In HSE06 these atoms have left their sites in the clean stack, by up to 1.7 Å: in charge +3, O88. The energies and levels of such a charge include that rearrangement.", "HSE06": 2.74, "HISS": 2.9}, {"member": "at a depth of 5.2 Å (O186, which was bonded to three Al)", "note": "At mid-gap HSE06 has the charge +2 when bare, and +3 with the passivant. In HSE06's charge +3 the passivant has left the vacancy's neighbours, and bonds only to O80. That charge's energies and levels are those of the open vacancy with the passivant beside it. In HSE06's charge +2 the passivant has left the vacancy's neighbours, and bonds only to O185. That charge's energies and levels are those of the open vacancy with the passivant beside it. This site's other passivants may count from the higher form, so their energies needn't compare with these. Bare: In r²SCAN charge +2 lies 2.20 eV lower, by its relaxation alone, once the defect has moved to a site nearby, which isn't counted here. Bare: In HSE06 these atoms have left their sites in the clean stack, by up to 1.9 Å: in charge +2, Al157 and Al164. The energies and levels of such a charge include that rearrangement. With the passivant: In r²SCAN charge +3 lies 1.88 eV lower, by its relaxation alone, once the defect has moved to a site nearby, which isn't counted here. With the passivant: In HSE06 these atoms have left their sites in the clean stack, by up to 1.9 Å: in charge +3, Al157 and Al164; in charge +1, Al157; in charge −1, H251. The energies and levels of such a charge include that rearrangement. With the passivant: In charge +2 the atoms ended in different forms in HSE06 and r²SCAN, so part of their difference is one of structure.", "HSE06": 2.49, "HISS": 2.65, "r²SCAN": 2.72}]}, {"quantity": "the energy that passivation takes up, in eV, with atoms exchanged with their elements and the Fermi level at mid-gap in amorphous ZrO₂"}, {"quantity": "the level +3/+1 with the passivant, in eV over the valence edge of amorphous ZrO₂", "methods_and_checks": ["Plane-wave PAW DFT, with waves that fade out about a cutoff of 510 eV and end at 561, the one k-point (¼, ¼, ¼) and 0.01 eV of Gaussian smearing. The meta-GGA r²SCAN and the screened hybrid HSE06 each relaxed all the atoms, at a fixed lattice. The learned potential PET-MAD proposed the forms. Each defect is in its lowest held charge, and a group such as OH is whole unless a note says otherwise. A layer's band edges are calculated apart, in the same functional on a k-mesh, and lined up by the potential at its inner atoms. They are the bulk material's, and lack a thin layer's confinement, though a monolayer's are those of the lone sheet. A crystal's have r²SCAN's shift from spin–orbit coupling, which nothing else has, and a glass's lie in the tails of its bands. Against 10 measured activation energies of H₂'s reaction with dangling bonds and of the H's loss, with zero-point terms, HSE06 was 0.35 eV off on average (16% of their size). That missed our marks, but beat predicting no change between like cases. The others' mean misses were: HISS 0.36 eV (17%), r²SCAN 0.39 eV (18%). At the Si and Ge of a channel, its barriers counted from H₂ in the gas were on average 0.33 eV too low (21%), and its energies to free an H atom 0.48 eV too high (18%). Some of the measured barriers count from H₂ dissolved in the oxide, which could move that first error by 0.1 eV (6%) either way. Those are all in Si, SiGe, SiC or SiO₂, and no other material's, passivant's or step's energy was checked. r²SCAN's anharmonic X–H stretches were on average 2.6% from 12 measured ones, some of them on free surfaces. That failed our check, as it did no better between like cases than predicting no change. Against 10 measured levels of dangling bonds at Si and SiC under SiO₂, HSE06 was 0.58 eV off on average (28% of the gap). That failed our check, as it did no better between like cases than predicting no change. On Si its +1/0 levels were on average 0.31 eV too low (28%), and its 0/−1 levels 0.13 eV too high (12%). On SiC those of a C adatom over a second-layer C, which may not be the measured centre, were 2.01 eV too high (62%). Against 46 measured levels of main-group defects in bulk crystals, placed in the middle of such stacks' channels, HSE06 gave a value for 43, and was 0.13 eV off on average (7% of the gap). That missed our marks, but beat predicting no change between like cases. Against 24 measured levels of transition metals placed likewise, HSE06 was 0.18 eV off on average (13% of the gap). That passed our check. Against 9 measured levels in insulators, which are less surely assigned, HSE06 gave a value for 7, and was 0.54 eV off on average (8% of the insulator's calculated gap), mostly too low. That missed our marks, but beat predicting no change between like cases. Against 36 measured valence offsets at insulators, HSE06 was 0.73 eV off on average (36% of their size), mostly too low. That missed our marks, but beat predicting no change between like cases. HSE06's isotropic hyperfine couplings were a median of 22% from 9 measured ones. That missed our marks, but beat predicting no change between like cases."], "members": [{"member": "at a depth of 0.1 Å (O247, which was bonded to two Al and one Zr)", "note": "In HSE06's charge +3 the passivant has left the vacancy's neighbours, and bonds only to O232. That charge's energies and levels are those of the open vacancy with the passivant beside it. Bare: In HSE06 these atoms have left their sites in the clean stack, by up to 2.5 Å: in charge +2, Al134. The energies and levels of such a charge include that rearrangement. Bare: In charge −2 the atoms ended in different forms in HSE06 and r²SCAN, so part of their difference is one of structure. With the passivant: In HSE06 these atoms have left their sites in the clean stack, by up to 2.4 Å: in charge +3, Al134; in charge −1, H251. The energies and levels of such a charge include that rearrangement. With the passivant: In HSE06's charge +3 the stack has rebonded well beyond the defect, and an atom over 5 Å away has moved by over 1 Å. Its energy and levels include that rearrangement.", "HSE06": 3.39, "HISS": 3.92, "TASK": 2.69, "r²SCAN": 2.55}, {"member": "at a depth of 0.9 Å (O201, which was bonded to two Al and one Zr)", "note": "In HSE06's charge +3 the passivant has left the vacancy's neighbours, and bonds only to O243. That charge's energies and levels are those of the open vacancy with the passivant beside it. Bare: In HSE06 these atoms have left their sites in the clean stack, by up to 1.7 Å: in charge +2, +1 and 0, O208. The energies and levels of such a charge include that rearrangement. Bare: In HSE06's charge +2, +1 and 0 the stack has rebonded well beyond the defect, and an atom over 5 Å away has moved by over 1 Å. Its energy and levels include that rearrangement. With the passivant: In r²SCAN charge +3 lies 1.28 eV lower, by its relaxation alone, once the defect has moved to a site nearby, which isn't counted here. With the passivant: In r²SCAN charge +1 lies 0.20 eV lower, by its relaxation alone, once the defect has moved to a site nearby, which isn't counted here. With the passivant: In HSE06 these atoms have left their sites in the clean stack, by up to 1.7 Å: in charge +3, Al158 and O208. The energies and levels of such a charge include that rearrangement. With the passivant: In HSE06's charge +3 the stack has rebonded well beyond the defect, and an atom over 5 Å away has moved by over 1 Å. Its energy and levels include that rearrangement.", "HSE06": 2.98, "HISS": 3.52, "TASK": 2.15, "r²SCAN": 2.11}, {"member": "at a depth of 1.9 Å (O228, which was bonded to three Al)", "note": "In HSE06's charge +3 the passivant has left the vacancy's neighbours, and bonds only to O116. The vacancy has itself moved or spread, so that charge's energies and levels include a rearrangement, which the bare defect's may lack. In HSE06's charge +2 the passivant has left the vacancy's neighbours, and bonds only to O116. That charge's energies and levels are those of the open vacancy with the passivant beside it. Bare: In HSE06 these atoms have left their sites in the clean stack, by up to 1.6 Å: in charge +1 and 0, Al131. The energies and levels of such a charge include that rearrangement. Bare: In charge +2 and 0 the atoms ended in different forms in HSE06 and r²SCAN, so part of their difference is one of structure. With the passivant: In HSE06 these atoms have left their sites in the clean stack, by up to 1.7 Å: in charge +3, O88. The energies and levels of such a charge include that rearrangement.", "HSE06": 3.59, "HISS": 4.22, "TASK": 2.42, "r²SCAN": 2.57}, {"member": "at a depth of 5.2 Å (O186, which was bonded to three Al)", "note": "In HSE06's charge +3 the passivant has left the vacancy's neighbours, and bonds only to O80. That charge's energies and levels are those of the open vacancy with the passivant beside it. In HSE06's charge +2 the passivant has left the vacancy's neighbours, and bonds only to O185. That charge's energies and levels are those of the open vacancy with the passivant beside it. This site's other passivants may count from the higher form, so their energies needn't compare with these. Bare: In r²SCAN charge +2 lies 2.20 eV lower, by its relaxation alone, once the defect has moved to a site nearby, which isn't counted here. Bare: In HSE06 these atoms have left their sites in the clean stack, by up to 1.9 Å: in charge +2, Al157 and Al164. The energies and levels of such a charge include that rearrangement. With the passivant: In r²SCAN charge +3 lies 1.88 eV lower, by its relaxation alone, once the defect has moved to a site nearby, which isn't counted here. With the passivant: In HSE06 these atoms have left their sites in the clean stack, by up to 1.9 Å: in charge +3, Al157 and Al164; in charge +1, Al157; in charge −1, H251. The energies and levels of such a charge include that rearrangement. With the passivant: In charge +2 the atoms ended in different forms in HSE06 and r²SCAN, so part of their difference is one of structure.", "HSE06": 2.6, "HISS": 3.14, "TASK": 1.95, "r²SCAN": 1.78}], "agreement": {"margin": 0.05, "HISS against HSE06": {"on_each_member's_sign": {"agree": 4, "disagree": 0}, "on_each_pair's_order": {"agree": 6, "disagree": 0}, "mean_difference": 0.56, "mean_absolute_difference_as_percent_of_the_mean_size": 17.8, "mean_absolute_difference_in_changes_between_members_as_percent_of_their_mean_size": 8.9}, "TASK against HSE06": {"on_each_member's_sign": {"agree": 4, "disagree": 0}, "on_each_pair's_order": {"agree": 5, "disagree": 1}, "mean_difference": -0.838, "mean_absolute_difference_as_percent_of_the_mean_size": 26.7, "mean_absolute_difference_in_changes_between_members_as_percent_of_their_mean_size": 50.0}, "r²SCAN against HSE06": {"on_each_member's_sign": {"agree": 4, "disagree": 0}, "on_each_pair's_order": {"agree": 5, "disagree": 0, "too_close_to_tell": 1}, "mean_difference": -0.888, "mean_absolute_difference_as_percent_of_the_mean_size": 28.3, "mean_absolute_difference_in_changes_between_members_as_percent_of_their_mean_size": 18.6}}}, {"quantity": "the level +1/0 with the passivant, in eV over the valence edge of amorphous ZrO₂", "methods_and_checks": ["Plane-wave PAW DFT, with waves that fade out about a cutoff of 510 eV and end at 561, the one k-point (¼, ¼, ¼) and 0.01 eV of Gaussian smearing. The meta-GGA r²SCAN and the screened hybrid HSE06 each relaxed all the atoms, at a fixed lattice. The learned potential PET-MAD proposed the forms. Each defect is in its lowest held charge, and a group such as OH is whole unless a note says otherwise. A layer's band edges are calculated apart, in the same functional on a k-mesh, and lined up by the potential at its inner atoms. They are the bulk material's, and lack a thin layer's confinement, though a monolayer's are those of the lone sheet. A crystal's have r²SCAN's shift from spin–orbit coupling, which nothing else has, and a glass's lie in the tails of its bands. Against 10 measured activation energies of H₂'s reaction with dangling bonds and of the H's loss, with zero-point terms, HSE06 was 0.35 eV off on average (16% of their size). That missed our marks, but beat predicting no change between like cases. The others' mean misses were: HISS 0.36 eV (17%), r²SCAN 0.39 eV (18%). At the Si and Ge of a channel, its barriers counted from H₂ in the gas were on average 0.33 eV too low (21%), and its energies to free an H atom 0.48 eV too high (18%). Some of the measured barriers count from H₂ dissolved in the oxide, which could move that first error by 0.1 eV (6%) either way. Those are all in Si, SiGe, SiC or SiO₂, and no other material's, passivant's or step's energy was checked. r²SCAN's anharmonic X–H stretches were on average 2.6% from 12 measured ones, some of them on free surfaces. That failed our check, as it did no better between like cases than predicting no change. Against 10 measured levels of dangling bonds at Si and SiC under SiO₂, HSE06 was 0.58 eV off on average (28% of the gap). That failed our check, as it did no better between like cases than predicting no change. On Si its +1/0 levels were on average 0.31 eV too low (28%), and its 0/−1 levels 0.13 eV too high (12%). On SiC those of a C adatom over a second-layer C, which may not be the measured centre, were 2.01 eV too high (62%). Against 46 measured levels of main-group defects in bulk crystals, placed in the middle of such stacks' channels, HSE06 gave a value for 43, and was 0.13 eV off on average (7% of the gap). That missed our marks, but beat predicting no change between like cases. Against 24 measured levels of transition metals placed likewise, HSE06 was 0.18 eV off on average (13% of the gap). That passed our check. Against 9 measured levels in insulators, which are less surely assigned, HSE06 gave a value for 7, and was 0.54 eV off on average (8% of the insulator's calculated gap), mostly too low. That missed our marks, but beat predicting no change between like cases. Against 36 measured valence offsets at insulators, HSE06 was 0.73 eV off on average (36% of their size), mostly too low. That missed our marks, but beat predicting no change between like cases. HSE06's isotropic hyperfine couplings were a median of 22% from 9 measured ones. That missed our marks, but beat predicting no change between like cases."], "members": [{"member": "at a depth of 0.1 Å (O247, which was bonded to two Al and one Zr)", "note": "In HSE06's charge +3 the passivant has left the vacancy's neighbours, and bonds only to O232. That charge's energies and levels are those of the open vacancy with the passivant beside it. Bare: In HSE06 these atoms have left their sites in the clean stack, by up to 2.5 Å: in charge +2, Al134. The energies and levels of such a charge include that rearrangement. Bare: In charge −2 the atoms ended in different forms in HSE06 and r²SCAN, so part of their difference is one of structure. With the passivant: In HSE06 these atoms have left their sites in the clean stack, by up to 2.4 Å: in charge +3, Al134; in charge −1, H251. The energies and levels of such a charge include that rearrangement. With the passivant: In HSE06's charge +3 the stack has rebonded well beyond the defect, and an atom over 5 Å away has moved by over 1 Å. Its energy and levels include that rearrangement.", "HSE06": 4.56, "HISS": 5.18, "TASK": 4.19, "r²SCAN": 3.8}, {"member": "at a depth of 0.9 Å (O201, which was bonded to two Al and one Zr)", "note": "In HSE06's charge +3 the passivant has left the vacancy's neighbours, and bonds only to O243. That charge's energies and levels are those of the open vacancy with the passivant beside it. Bare: In HSE06 these atoms have left their sites in the clean stack, by up to 1.7 Å: in charge +2, +1 and 0, O208. The energies and levels of such a charge include that rearrangement. Bare: In HSE06's charge +2, +1 and 0 the stack has rebonded well beyond the defect, and an atom over 5 Å away has moved by over 1 Å. Its energy and levels include that rearrangement. With the passivant: In r²SCAN charge +3 lies 1.28 eV lower, by its relaxation alone, once the defect has moved to a site nearby, which isn't counted here. With the passivant: In r²SCAN charge +1 lies 0.20 eV lower, by its relaxation alone, once the defect has moved to a site nearby, which isn't counted here. With the passivant: In HSE06 these atoms have left their sites in the clean stack, by up to 1.7 Å: in charge +3, Al158 and O208. The energies and levels of such a charge include that rearrangement. With the passivant: In HSE06's charge +3 the stack has rebonded well beyond the defect, and an atom over 5 Å away has moved by over 1 Å. Its energy and levels include that rearrangement.", "HSE06": 4.66, "HISS": 5.32, "TASK": 4.33, "r²SCAN": 3.86}, {"member": "at a depth of 5.2 Å (O186, which was bonded to three Al)", "note": "In HSE06 these two charges are never the lowest together. In HSE06's charge +3 the passivant has left the vacancy's neighbours, and bonds only to O80. That charge's energies and levels are those of the open vacancy with the passivant beside it. In HSE06's charge +2 the passivant has left the vacancy's neighbours, and bonds only to O185. That charge's energies and levels are those of the open vacancy with the passivant beside it. This site's other passivants may count from the higher form, so their energies needn't compare with these. Bare: In r²SCAN charge +2 lies 2.20 eV lower, by its relaxation alone, once the defect has moved to a site nearby, which isn't counted here. Bare: In HSE06 these atoms have left their sites in the clean stack, by up to 1.9 Å: in charge +2, Al157 and Al164. The energies and levels of such a charge include that rearrangement. With the passivant: In r²SCAN charge +3 lies 1.88 eV lower, by its relaxation alone, once the defect has moved to a site nearby, which isn't counted here. With the passivant: In HSE06 these atoms have left their sites in the clean stack, by up to 1.9 Å: in charge +3, Al157 and Al164; in charge +1, Al157; in charge −1, H251. The energies and levels of such a charge include that rearrangement. With the passivant: In charge +2 the atoms ended in different forms in HSE06 and r²SCAN, so part of their difference is one of structure.", "HSE06": 4.74, "HISS": 5.31, "TASK": 4.72, "r²SCAN": 3.87}], "agreement": {"margin": 0.05, "HISS against HSE06": {"on_each_member's_sign": {"agree": 3, "disagree": 0}, "on_each_pair's_order": {"agree": 2, "disagree": 0, "too_close_to_tell": 1}, "mean_difference": 0.617, "mean_absolute_difference_as_percent_of_the_mean_size": 13.3, "mean_absolute_difference_in_changes_between_members_as_percent_of_their_mean_size": 50.0}, "TASK against HSE06": {"on_each_member's_sign": {"agree": 3, "disagree": 0}, "on_each_pair's_order": {"agree": 3, "disagree": 0}, "mean_difference": -0.24, "mean_absolute_difference_as_percent_of_the_mean_size": 5.2, "mean_absolute_difference_in_changes_between_members_as_percent_of_their_mean_size": 194.4}, "r²SCAN against HSE06": {"on_each_member's_sign": {"agree": 3, "disagree": 0}, "on_each_pair's_order": {"agree": 2, "disagree": 0, "too_close_to_tell": 1}, "mean_difference": -0.81, "mean_absolute_difference_as_percent_of_the_mean_size": 17.4, "mean_absolute_difference_in_changes_between_members_as_percent_of_their_mean_size": 61.1}}}, {"quantity": "the level 0/−1 with the passivant, in eV over the valence edge of amorphous ZrO₂", "methods_and_checks": ["Plane-wave PAW DFT, with waves that fade out about a cutoff of 510 eV and end at 561, the one k-point (¼, ¼, ¼) and 0.01 eV of Gaussian smearing. The meta-GGA r²SCAN and the screened hybrid HSE06 each relaxed all the atoms, at a fixed lattice. The learned potential PET-MAD proposed the forms. Each defect is in its lowest held charge, and a group such as OH is whole unless a note says otherwise. A layer's band edges are calculated apart, in the same functional on a k-mesh, and lined up by the potential at its inner atoms. They are the bulk material's, and lack a thin layer's confinement, though a monolayer's are those of the lone sheet. A crystal's have r²SCAN's shift from spin–orbit coupling, which nothing else has, and a glass's lie in the tails of its bands. Against 10 measured activation energies of H₂'s reaction with dangling bonds and of the H's loss, with zero-point terms, HSE06 was 0.35 eV off on average (16% of their size). That missed our marks, but beat predicting no change between like cases. The others' mean misses were: HISS 0.36 eV (17%), r²SCAN 0.39 eV (18%). At the Si and Ge of a channel, its barriers counted from H₂ in the gas were on average 0.33 eV too low (21%), and its energies to free an H atom 0.48 eV too high (18%). Some of the measured barriers count from H₂ dissolved in the oxide, which could move that first error by 0.1 eV (6%) either way. Those are all in Si, SiGe, SiC or SiO₂, and no other material's, passivant's or step's energy was checked. r²SCAN's anharmonic X–H stretches were on average 2.6% from 12 measured ones, some of them on free surfaces. That failed our check, as it did no better between like cases than predicting no change. Against 10 measured levels of dangling bonds at Si and SiC under SiO₂, HSE06 was 0.58 eV off on average (28% of the gap). That failed our check, as it did no better between like cases than predicting no change. On Si its +1/0 levels were on average 0.31 eV too low (28%), and its 0/−1 levels 0.13 eV too high (12%). On SiC those of a C adatom over a second-layer C, which may not be the measured centre, were 2.01 eV too high (62%). Against 46 measured levels of main-group defects in bulk crystals, placed in the middle of such stacks' channels, HSE06 gave a value for 43, and was 0.13 eV off on average (7% of the gap). That missed our marks, but beat predicting no change between like cases. Against 24 measured levels of transition metals placed likewise, HSE06 was 0.18 eV off on average (13% of the gap). That passed our check. Against 9 measured levels in insulators, which are less surely assigned, HSE06 gave a value for 7, and was 0.54 eV off on average (8% of the insulator's calculated gap), mostly too low. That missed our marks, but beat predicting no change between like cases. Against 36 measured valence offsets at insulators, HSE06 was 0.73 eV off on average (36% of their size), mostly too low. That missed our marks, but beat predicting no change between like cases. HSE06's isotropic hyperfine couplings were a median of 22% from 9 measured ones. That missed our marks, but beat predicting no change between like cases."], "members": [{"member": "at a depth of 0.1 Å (O247, which was bonded to two Al and one Zr)", "note": "In HSE06's charge +3 the passivant has left the vacancy's neighbours, and bonds only to O232. That charge's energies and levels are those of the open vacancy with the passivant beside it. Bare: In HSE06 these atoms have left their sites in the clean stack, by up to 2.5 Å: in charge +2, Al134. The energies and levels of such a charge include that rearrangement. Bare: In charge −2 the atoms ended in different forms in HSE06 and r²SCAN, so part of their difference is one of structure. With the passivant: In HSE06 these atoms have left their sites in the clean stack, by up to 2.4 Å: in charge +3, Al134; in charge −1, H251. The energies and levels of such a charge include that rearrangement. With the passivant: In HSE06's charge +3 the stack has rebonded well beyond the defect, and an atom over 5 Å away has moved by over 1 Å. Its energy and levels include that rearrangement.", "HSE06": 4.62, "HISS": 5.4, "TASK": 4.28, "r²SCAN": 3.88}, {"member": "at a depth of 5.2 Å (O186, which was bonded to three Al)", "note": "In HSE06 these two charges are never the lowest together. In HSE06's charge +3 the passivant has left the vacancy's neighbours, and bonds only to O80. That charge's energies and levels are those of the open vacancy with the passivant beside it. In HSE06's charge +2 the passivant has left the vacancy's neighbours, and bonds only to O185. That charge's energies and levels are those of the open vacancy with the passivant beside it. This site's other passivants may count from the higher form, so their energies needn't compare with these. Bare: In r²SCAN charge +2 lies 2.20 eV lower, by its relaxation alone, once the defect has moved to a site nearby, which isn't counted here. Bare: In HSE06 these atoms have left their sites in the clean stack, by up to 1.9 Å: in charge +2, Al157 and Al164. The energies and levels of such a charge include that rearrangement. With the passivant: In r²SCAN charge +3 lies 1.88 eV lower, by its relaxation alone, once the defect has moved to a site nearby, which isn't counted here. With the passivant: In HSE06 these atoms have left their sites in the clean stack, by up to 1.9 Å: in charge +3, Al157 and Al164; in charge +1, Al157; in charge −1, H251. The energies and levels of such a charge include that rearrangement. With the passivant: In charge +2 the atoms ended in different forms in HSE06 and r²SCAN, so part of their difference is one of structure.", "HSE06": 4.0, "HISS": 4.68, "TASK": 3.92, "r²SCAN": 3.38}], "agreement": {"margin": 0.05, "HISS against HSE06": {"on_each_member's_sign": {"agree": 2, "disagree": 0}, "on_each_pair's_order": {"agree": 1, "disagree": 0}, "mean_difference": 0.73, "mean_absolute_difference_as_percent_of_the_mean_size": 16.9, "mean_absolute_difference_in_changes_between_members_as_percent_of_their_mean_size": 16.1}, "TASK against HSE06": {"on_each_member's_sign": {"agree": 2, "disagree": 0}, "on_each_pair's_order": {"agree": 1, "disagree": 0}, "mean_difference": -0.21, "mean_absolute_difference_as_percent_of_the_mean_size": 4.9, "mean_absolute_difference_in_changes_between_members_as_percent_of_their_mean_size": 41.9}, "r²SCAN against HSE06": {"on_each_member's_sign": {"agree": 2, "disagree": 0}, "on_each_pair's_order": {"agree": 1, "disagree": 0}, "mean_difference": -0.68, "mean_absolute_difference_as_percent_of_the_mean_size": 15.8, "mean_absolute_difference_in_changes_between_members_as_percent_of_their_mean_size": 19.4}}}, {"quantity": "the level +3/+2 with the passivant, in eV over the valence edge of amorphous ZrO₂", "methods_and_checks": ["Plane-wave PAW DFT, with waves that fade out about a cutoff of 510 eV and end at 561, the one k-point (¼, ¼, ¼) and 0.01 eV of Gaussian smearing. The meta-GGA r²SCAN and the screened hybrid HSE06 each relaxed all the atoms, at a fixed lattice. The learned potential PET-MAD proposed the forms. Each defect is in its lowest held charge, and a group such as OH is whole unless a note says otherwise. A layer's band edges are calculated apart, in the same functional on a k-mesh, and lined up by the potential at its inner atoms. They are the bulk material's, and lack a thin layer's confinement, though a monolayer's are those of the lone sheet. A crystal's have r²SCAN's shift from spin–orbit coupling, which nothing else has, and a glass's lie in the tails of its bands. Against 10 measured activation energies of H₂'s reaction with dangling bonds and of the H's loss, with zero-point terms, HSE06 was 0.35 eV off on average (16% of their size). That missed our marks, but beat predicting no change between like cases. The others' mean misses were: HISS 0.36 eV (17%), r²SCAN 0.39 eV (18%). At the Si and Ge of a channel, its barriers counted from H₂ in the gas were on average 0.33 eV too low (21%), and its energies to free an H atom 0.48 eV too high (18%). Some of the measured barriers count from H₂ dissolved in the oxide, which could move that first error by 0.1 eV (6%) either way. Those are all in Si, SiGe, SiC or SiO₂, and no other material's, passivant's or step's energy was checked. r²SCAN's anharmonic X–H stretches were on average 2.6% from 12 measured ones, some of them on free surfaces. That failed our check, as it did no better between like cases than predicting no change. Against 10 measured levels of dangling bonds at Si and SiC under SiO₂, HSE06 was 0.58 eV off on average (28% of the gap). That failed our check, as it did no better between like cases than predicting no change. On Si its +1/0 levels were on average 0.31 eV too low (28%), and its 0/−1 levels 0.13 eV too high (12%). On SiC those of a C adatom over a second-layer C, which may not be the measured centre, were 2.01 eV too high (62%). Against 46 measured levels of main-group defects in bulk crystals, placed in the middle of such stacks' channels, HSE06 gave a value for 43, and was 0.13 eV off on average (7% of the gap). That missed our marks, but beat predicting no change between like cases. Against 24 measured levels of transition metals placed likewise, HSE06 was 0.18 eV off on average (13% of the gap). That passed our check. Against 9 measured levels in insulators, which are less surely assigned, HSE06 gave a value for 7, and was 0.54 eV off on average (8% of the insulator's calculated gap), mostly too low. That missed our marks, but beat predicting no change between like cases. Against 36 measured valence offsets at insulators, HSE06 was 0.73 eV off on average (36% of their size), mostly too low. That missed our marks, but beat predicting no change between like cases. HSE06's isotropic hyperfine couplings were a median of 22% from 9 measured ones. That missed our marks, but beat predicting no change between like cases."], "members": [{"member": "at a depth of 1.9 Å (O228, which was bonded to three Al)", "note": "In HSE06 these two charges are never the lowest together. In HSE06's charge +3 the passivant has left the vacancy's neighbours, and bonds only to O116. The vacancy has itself moved or spread, so that charge's energies and levels include a rearrangement, which the bare defect's may lack. In HSE06's charge +2 the passivant has left the vacancy's neighbours, and bonds only to O116. That charge's energies and levels are those of the open vacancy with the passivant beside it. Bare: In HSE06 these atoms have left their sites in the clean stack, by up to 1.6 Å: in charge +1 and 0, Al131. The energies and levels of such a charge include that rearrangement. Bare: In charge +2 and 0 the atoms ended in different forms in HSE06 and r²SCAN, so part of their difference is one of structure. With the passivant: In HSE06 these atoms have left their sites in the clean stack, by up to 1.7 Å: in charge +3, O88. The energies and levels of such a charge include that rearrangement.", "HSE06": 5.37, "HISS": 6.14, "TASK": 4.05, "r²SCAN": 4.19}, {"member": "at a depth of 5.2 Å (O186, which was bonded to three Al)", "note": "In HSE06 these two charges are never the lowest together. In HSE06's charge +3 the passivant has left the vacancy's neighbours, and bonds only to O80. That charge's energies and levels are those of the open vacancy with the passivant beside it. In HSE06's charge +2 the passivant has left the vacancy's neighbours, and bonds only to O185. That charge's energies and levels are those of the open vacancy with the passivant beside it. This site's other passivants may count from the higher form, so their energies needn't compare with these. Bare: In r²SCAN charge +2 lies 2.20 eV lower, by its relaxation alone, once the defect has moved to a site nearby, which isn't counted here. Bare: In HSE06 these atoms have left their sites in the clean stack, by up to 1.9 Å: in charge +2, Al157 and Al164. The energies and levels of such a charge include that rearrangement. With the passivant: In r²SCAN charge +3 lies 1.88 eV lower, by its relaxation alone, once the defect has moved to a site nearby, which isn't counted here. With the passivant: In HSE06 these atoms have left their sites in the clean stack, by up to 1.9 Å: in charge +3, Al157 and Al164; in charge +1, Al157; in charge −1, H251. The energies and levels of such a charge include that rearrangement. With the passivant: In charge +2 the atoms ended in different forms in HSE06 and r²SCAN, so part of their difference is one of structure.", "HSE06": 4.68, "HISS": 5.29, "TASK": 4.72, "r²SCAN": 3.8}], "agreement": {"margin": 0.05, "HISS against HSE06": {"on_each_member's_sign": {"agree": 2, "disagree": 0}, "on_each_pair's_order": {"agree": 1, "disagree": 0}, "mean_difference": 0.69, "mean_absolute_difference_as_percent_of_the_mean_size": 13.7, "mean_absolute_difference_in_changes_between_members_as_percent_of_their_mean_size": 23.2}, "TASK against HSE06": {"on_each_member's_sign": {"agree": 2, "disagree": 0}, "on_each_pair's_order": {"agree": 0, "disagree": 1}, "mean_absolute_difference_as_percent_of_the_mean_size": 13.5, "mean_absolute_difference_in_changes_between_members_as_percent_of_their_mean_size": 197.1}, "r²SCAN against HSE06": {"on_each_member's_sign": {"agree": 2, "disagree": 0}, "on_each_pair's_order": {"agree": 1, "disagree": 0}, "mean_difference": -1.03, "mean_absolute_difference_as_percent_of_the_mean_size": 20.5, "mean_absolute_difference_in_changes_between_members_as_percent_of_their_mean_size": 43.5}}}, {"quantity": "the level +2/+1 with the passivant, in eV over the valence edge of amorphous ZrO₂", "methods_and_checks": ["Plane-wave PAW DFT, with waves that fade out about a cutoff of 510 eV and end at 561, the one k-point (¼, ¼, ¼) and 0.01 eV of Gaussian smearing. The meta-GGA r²SCAN and the screened hybrid HSE06 each relaxed all the atoms, at a fixed lattice. The learned potential PET-MAD proposed the forms. Each defect is in its lowest held charge, and a group such as OH is whole unless a note says otherwise. A layer's band edges are calculated apart, in the same functional on a k-mesh, and lined up by the potential at its inner atoms. They are the bulk material's, and lack a thin layer's confinement, though a monolayer's are those of the lone sheet. A crystal's have r²SCAN's shift from spin–orbit coupling, which nothing else has, and a glass's lie in the tails of its bands. Against 10 measured activation energies of H₂'s reaction with dangling bonds and of the H's loss, with zero-point terms, HSE06 was 0.35 eV off on average (16% of their size). That missed our marks, but beat predicting no change between like cases. The others' mean misses were: HISS 0.36 eV (17%), r²SCAN 0.39 eV (18%). At the Si and Ge of a channel, its barriers counted from H₂ in the gas were on average 0.33 eV too low (21%), and its energies to free an H atom 0.48 eV too high (18%). Some of the measured barriers count from H₂ dissolved in the oxide, which could move that first error by 0.1 eV (6%) either way. Those are all in Si, SiGe, SiC or SiO₂, and no other material's, passivant's or step's energy was checked. r²SCAN's anharmonic X–H stretches were on average 2.6% from 12 measured ones, some of them on free surfaces. That failed our check, as it did no better between like cases than predicting no change. Against 10 measured levels of dangling bonds at Si and SiC under SiO₂, HSE06 was 0.58 eV off on average (28% of the gap). That failed our check, as it did no better between like cases than predicting no change. On Si its +1/0 levels were on average 0.31 eV too low (28%), and its 0/−1 levels 0.13 eV too high (12%). On SiC those of a C adatom over a second-layer C, which may not be the measured centre, were 2.01 eV too high (62%). Against 46 measured levels of main-group defects in bulk crystals, placed in the middle of such stacks' channels, HSE06 gave a value for 43, and was 0.13 eV off on average (7% of the gap). That missed our marks, but beat predicting no change between like cases. Against 24 measured levels of transition metals placed likewise, HSE06 was 0.18 eV off on average (13% of the gap). That passed our check. Against 9 measured levels in insulators, which are less surely assigned, HSE06 gave a value for 7, and was 0.54 eV off on average (8% of the insulator's calculated gap), mostly too low. That missed our marks, but beat predicting no change between like cases. Against 36 measured valence offsets at insulators, HSE06 was 0.73 eV off on average (36% of their size), mostly too low. That missed our marks, but beat predicting no change between like cases. HSE06's isotropic hyperfine couplings were a median of 22% from 9 measured ones. That missed our marks, but beat predicting no change between like cases."], "members": [{"member": "at a depth of 1.9 Å (O228, which was bonded to three Al)", "note": "In HSE06 these two charges are never the lowest together. In HSE06's charge +3 the passivant has left the vacancy's neighbours, and bonds only to O116. The vacancy has itself moved or spread, so that charge's energies and levels include a rearrangement, which the bare defect's may lack. In HSE06's charge +2 the passivant has left the vacancy's neighbours, and bonds only to O116. That charge's energies and levels are those of the open vacancy with the passivant beside it. Bare: In HSE06 these atoms have left their sites in the clean stack, by up to 1.6 Å: in charge +1 and 0, Al131. The energies and levels of such a charge include that rearrangement. Bare: In charge +2 and 0 the atoms ended in different forms in HSE06 and r²SCAN, so part of their difference is one of structure. With the passivant: In HSE06 these atoms have left their sites in the clean stack, by up to 1.7 Å: in charge +3, O88. The energies and levels of such a charge include that rearrangement.", "HSE06": 1.81, "HISS": 2.3, "TASK": 0.79, "r²SCAN": 0.95}, {"member": "at a depth of 5.2 Å (O186, which was bonded to three Al)", "note": "In HSE06 these two charges are never the lowest together. In HSE06's charge +3 the passivant has left the vacancy's neighbours, and bonds only to O80. That charge's energies and levels are those of the open vacancy with the passivant beside it. In HSE06's charge +2 the passivant has left the vacancy's neighbours, and bonds only to O185. That charge's energies and levels are those of the open vacancy with the passivant beside it. This site's other passivants may count from the higher form, so their energies needn't compare with these. Bare: In r²SCAN charge +2 lies 2.20 eV lower, by its relaxation alone, once the defect has moved to a site nearby, which isn't counted here. Bare: In HSE06 these atoms have left their sites in the clean stack, by up to 1.9 Å: in charge +2, Al157 and Al164. The energies and levels of such a charge include that rearrangement. With the passivant: In r²SCAN charge +3 lies 1.88 eV lower, by its relaxation alone, once the defect has moved to a site nearby, which isn't counted here. With the passivant: In HSE06 these atoms have left their sites in the clean stack, by up to 1.9 Å: in charge +3, Al157 and Al164; in charge +1, Al157; in charge −1, H251. The energies and levels of such a charge include that rearrangement. With the passivant: In charge +2 the atoms ended in different forms in HSE06 and r²SCAN, so part of their difference is one of structure.", "HSE06": 0.52, "HISS": 0.98, "TASK": -0.82, "r²SCAN": -0.24}], "agreement": {"margin": 0.05, "HISS against HSE06": {"on_each_member's_sign": {"agree": 2, "disagree": 0}, "on_each_pair's_order": {"agree": 1, "disagree": 0}, "mean_difference": 0.475, "mean_absolute_difference_as_percent_of_the_mean_size": 40.8, "mean_absolute_difference_in_changes_between_members_as_percent_of_their_mean_size": 2.3}, "TASK against HSE06": {"on_each_member's_sign": {"agree": 1, "disagree": 1}, "on_each_pair's_order": {"agree": 1, "disagree": 0}, "mean_difference": -1.18, "mean_absolute_difference_as_percent_of_the_mean_size": 101.3, "mean_absolute_difference_in_changes_between_members_as_percent_of_their_mean_size": 24.8}, "r²SCAN against HSE06": {"on_each_member's_sign": {"agree": 1, "disagree": 1}, "on_each_pair's_order": {"agree": 1, "disagree": 0}, "mean_difference": -0.81, "mean_absolute_difference_as_percent_of_the_mean_size": 69.5, "mean_absolute_difference_in_changes_between_members_as_percent_of_their_mean_size": 7.8}}}]}